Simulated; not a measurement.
{"formula": "CaP3", "space_group": "P-1", "property": "vacancy", "of": {"defect": "Ca vacancy", "charge": 0}, "method": {"name": "r²SCAN supercell, relaxed in a fixed cell", "program": "dft", "known_error": "In 25 pure metals the vacancy's energy was 0.3 eV from the measured one on average and up to 1.1 eV off; no alloy or metallic compound was checked, and of magnetic compounds only two oxides, whose O vacancies were 0.3 and 0.9 eV too high."}, "notes": ["It is in a supercell of 64 atoms that repeats every 11.3 Å.", "In the compound the chemical potential of Ca is at most its element's, and wherever it is lower, the vacancy costs less by as much."], "caution": "Some of these results are doubtful; see the notes after them.", "values": {"formation_energy_with_its_atom_put_in_its_element_eV": 4.11, "the_same_with_no_atom_moved_eV": 4.36, "element_as": "fcc Ca (space group Fm-3m)", "change_of_net_moment_muB": 0.0}, "structure": {"cell": {"a": 5.592, "b": 5.658, "c": 5.682, "alpha": 69.72, "beta": 79.83, "gamma": 75.07}, "sites": [["Ca", "2i", 0.1775, 0.1404, 0.1447], ["P", "2i", 0.0993, 0.2999, 0.5967], ["P", "2i", 0.3729, 0.675, 0.8933], ["P", "2i", 0.4936, 0.3036, 0.4994]], "relaxed_in": "r²SCAN", "starting_structure": "a calculated one from the Materials Project"}, "ground_state": {"method": "r²SCAN", "program": "dft", "energy_above_hull_meV_per_atom": 0, "magnetic_order": "none"}, "notes_on_the_results": {"notes": ["Relaxing moves the nearest atoms: 9 P by between 0.08 Å inwards and 0.10 Å outwards.", "The defect shifts the Fermi level of so small a cell, so the energy can lie 0.5 eV above a lone defect's.", "A learned potential (PET-OMat) gave DFT its first guess, and found no other low minimum by pushing the atoms around this vacancy.", "The remaining notes are on the crystal's structure and ground state.", "The ground state's bands, in r²SCAN, touch or overlap only slightly, and that functional can close a real gap."]}, "run_times": {"this_property": ["The learned potential PET-OMat, relaxations of a supercell with a vacancy (63 atoms, 1 defect position): 56 s on 16 vCPUs (Intel Xeon).", "r²SCAN relaxation in a fixed cell, 2 runs (8 k-points, 5 steps): 23 s (63 atoms) and 27 s (64 atoms) on 16 vCPUs (AMD EPYC).", "r²SCAN single point, 5 runs: from 9 s (8 atoms, 288 k-points) to 52 s (63 atoms, 36 k-points) on 16 vCPUs (AMD EPYC), summing to 2.6 min.", "r²SCAN single point (8 atoms, 64 k-points): 7 s on 4 vCPUs (AMD EPYC).", "Together these used 71 vCPU-minutes.", "Its runs, timed or not, include those on the perfect crystal, but not any shared ones behind its element's energy."]}}